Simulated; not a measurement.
{"formula": "Sr5Pd2Au", "space_group": "I4/mcm", "property": "orbital make-up of the electronic states", "method": {"name": "r²SCAN, with Löwdin's projections of the states", "program": "our DFT code", "known_error": "In our tests on 61 crystals, our DFT code and VASP agreed within 0.05 eV on a centre and 1 point on a share nine times in ten, but another choice of orbitals often changes a share by 10 to 60% of itself, and typically moves a centre by 0.1 eV, or by 0.3 for an early metal's d and 0.7 for a metal's p."}, "notes": ["Our DFT code projects the states on free atoms' orbitals, made orthogonal by Löwdin's method, and our own script averages over energy, so counts and shares are approximate.", "A shell's centre is the mean energy of the middle 80% of its filled states, over all its element's atoms, and its marks are the means around their 10% and 90% points. Its count includes its share of the bonds, so a formally empty shell has one too.", "Energies are from the Fermi level, and states are counted down to −12 eV. A shell may have gaps between its marks, so its centre is a mean and needn't be a level. Weight in a distant band can pull a mark far out, and the centre too.", "Densities of states are of both spins, and are converged to about 5%, except beside narrow peaks and in dips. Those at the Fermi level are averaged over about 0.1 eV, so beside a steep edge they take in its tail.", "The rest of the states lies in shells that aren't named, such as most elements' outer s, or in no orbital, as between the atoms. Most metals' empty p shells aren't projected on, so their neighbours' counts and shares take in part of that weight.", "The empty d shell of Sr is projected on for the shares, and not for the counts.", "The d shell of Sr is wide enough to take in part of the neighbours' states, so its weight at the Fermi level can be too high.", "These states are calculated without spin–orbit coupling, which would split Au 5d."], "values": {"filled_shells": {"Pd 4d": {"electrons_per_atom": 9.7, "centre_eV": -2.84, "lower_mark_eV": -3.4, "upper_mark_eV": -2.2}, "Au 5d": {"electrons_per_atom": 9.9, "centre_eV": -4.39, "lower_mark_eV": -4.5, "upper_mark_eV": -4.3}}, "states_at_the_fermi_level_per_eV_per_atom": 0.68, "mean_states_per_eV_per_atom_in_ranges_from_the_fermi_level": {"−1.5 to 0 eV": 0.44, "−0.3 to 0 eV": 0.51, "0 to 0.3 eV": 0.63, "0 to 1.5 eV": 0.91}, "shares_at_the_fermi_level_percent": {"Sr 4d": 61, "Pd 4d": 4, "Au 5d": 1, "the rest": 34}, "states_at_the_fermi_level_per_eV_per_atom_of_its_element": {"Sr 4d": 0.66, "Pd 4d": 0.11, "Au 5d": 0.043}}, "structure": {"cell": {"a": 8.14, "c": 15.428}, "sites": [["Sr", "4c", 0, 0, 0], ["Sr", "16l", 0.1716, 0.6716, 0.1388], ["Pd", "8h", 0.3791, 0.8791, 0], ["Au", "4a", 0, 0, 0.25]], "relaxed_in": "r²SCAN", "starting_structure": "a calculated one from the Alexandria database"}, "ground_state": {"method": "r²SCAN", "program": "our DFT code", "energy_above_hull_meV_per_atom": 10, "magnetic_order": "none"}, "notes_on_the_results": {"notes": ["Within 1.5 eV of the Fermi level the density of states, per eV and atom and averaged over about 0.1 eV, is highest (1.41) at +1.30 eV. Within 1.5 eV of the Fermi level it is lowest (0.19) at −0.90 eV."]}, "run_times": {"this_property": ["Our DFT code, r²SCAN single point with density of states, 2 runs (16 atoms, 5×5×5 k-mesh, 9×9×9 k-mesh for the density of states): 35 to 38 s each on 16 vCPUs (AMD EPYC).", "Of these, the runs added for the analysis of the shells (methods run: r²SCAN) used 9.3 vCPU-minutes.", "Of these, the runs added for the analysis of the Fermi level (methods run: r²SCAN) used 10 vCPU-minutes.", "A calculation may also rest on runs that weren't added for it."]}}